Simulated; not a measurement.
{"formula": "K3LiCd2H8", "space_group": "P-3m1", "property": "electric field gradients and quadrupole couplings", "method": {"name": "r²SCAN", "program": "dft", "known_error": "In our tests on 74 crystals, 83 quadrupole couplings of various elements lay typically 10% from the measured ones, and within 25% four times in five, though small ones can be far off."}, "notes": ["The gradients are for atoms at rest. Vzz is the tensor's principal value of largest size. A coupling is the size of eQVzz/h, for the isotope's tabulated quadrupole moment Q (Stone, IAEA, INDC(NDS)-0833, 2021). A site's number counts its element's sites in the structure's order.", "Our tests had no ²H.", "The remaining notes are on the crystal's structure and ground state.", "The gap in r²SCAN is typically 20 to 30% too narrow, by our tests."], "structure": {"cell": {"a": 5.818, "c": 7.608}, "sites": [["K", "1a", 0, 0, 0], ["K", "2d", "1/3", "2/3", 0.3405], ["Li", "1b", 0, 0, 0.5], ["Cd", "2d", "1/3", "2/3", 0.7725], ["H", "2d", "1/3", "2/3", 0.0043], ["H", "6i", 0.1661, 0.8339, 0.6693]], "relaxed_in": "r²SCAN", "starting_structure": "a calculated one from the Alexandria database"}, "values": {"sites": {"K1": {"Vzz_1e21_V_per_m2": -0.91, "asymmetry": 0.0, "isotope": "39K", "quadrupole_coupling_size_MHz": 1.32, "highest_NQR_line_MHz": 0.661}, "K2": {"Vzz_1e21_V_per_m2": -0.022, "asymmetry": 0.0, "isotope": "39K", "quadrupole_coupling_size_MHz": 0.032, "highest_NQR_line_MHz": 0.016}, "Li": {"Vzz_1e21_V_per_m2": -0.033, "asymmetry": 0.0, "Vzz_axis": "along c", "isotope": "7Li", "quadrupole_coupling_size_MHz": 0.032, "highest_NQR_line_MHz": 0.016}, "Cd": {"Vzz_1e21_V_per_m2": -9.12, "asymmetry": 0.0}, "H1": {"Vzz_1e21_V_per_m2": 0.82, "asymmetry": 0.0, "isotope": "2H", "quadrupole_coupling_size_MHz": 0.057, "highest_NQR_line_MHz": 0.042}, "H2": {"Vzz_1e21_V_per_m2": 0.56, "asymmetry": 0.05, "isotope": "2H", "quadrupole_coupling_size_MHz": 0.039, "highest_NQR_line_MHz": 0.03}}}, "ground_state": {"method": "r²SCAN", "program": "dft", "energy_above_hull_meV_per_atom": 19, "magnetic_order": "none"}, "run_times": {"this_property": ["r²SCAN single point with electric field gradients (14 atoms, 240 k-points): 15 s on 4 vCPUs (Intel Xeon)."]}}